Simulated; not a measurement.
{"formula": "Ba4AlAs4", "space_group": "P4_2/nmc", "property": "orbital make-up of the electronic states", "method": {"name": "r²SCAN+rVV10, with Löwdin's projections of the states", "program": "our DFT code", "known_error": "In our tests on 61 crystals, our DFT code and VASP agreed within 0.05 eV on a centre and 1 point on a share nine times in ten, but another choice of orbitals often changes a share by 10 to 60% of itself, and typically moves a centre by 0.1 eV, or by 0.3 for an early metal's d and 0.7 for a metal's p."}, "notes": ["Our DFT code projects the states on free atoms' orbitals, made orthogonal by Löwdin's method, and our own script averages over energy, so counts and shares are approximate.", "A shell's centre is the mean energy of the middle 80% of its filled states, over all its element's atoms, and its marks are the means around their 10% and 90% points. Its count includes its share of the bonds, so a formally empty shell has one too.", "Energies are from the Fermi level, and states are counted down to −17 eV. A shell may have gaps between its marks, so its centre is a mean and needn't be a level. Weight in a distant band can pull a mark far out, and the centre too.", "Densities of states are of both spins, and are converged to about 5%, except beside narrow peaks and in dips. Those at the Fermi level are averaged over about 0.1 eV, so beside a steep edge they take in its tail.", "The rest of the states lies in shells that aren't named, such as most elements' outer s, or in no orbital, as between the atoms. Most metals' empty p shells aren't projected on, so their neighbours' counts and shares take in part of that weight.", "The empty d shell of Ba is projected on for the shares, and not for the counts.", "The d shell of Ba is wide enough to take in part of the neighbours' states, so its weight at the Fermi level can be too high.", "These states are calculated without spin–orbit coupling, which would split Ba 5p."], "values": {"filled_shells": {"Ba 5p": {"electrons_per_atom": 6.0, "centre_eV": -12.93, "lower_mark_eV": -13.2, "upper_mark_eV": -12.3}, "Al 3p": {"electrons_per_atom": 2.0, "centre_eV": null, "lower_mark_eV": null, "upper_mark_eV": -1.6}, "As 4s": {"electrons_per_atom": 1.7, "centre_eV": -9.33, "lower_mark_eV": -10.5, "upper_mark_eV": -7.5}, "As 4p": {"electrons_per_atom": 4.6, "centre_eV": -1.1, "lower_mark_eV": -2.9, "upper_mark_eV": -0.2}}, "states_at_the_fermi_level_per_eV_per_atom": 0.9, "mean_states_per_eV_per_atom_in_ranges_from_the_fermi_level": {"−1.5 to 0 eV": 1.11, "−0.3 to 0 eV": 1.36, "0 to 0.3 eV": 0.37, "0 to 1.5 eV": 0.1}, "shares_at_the_fermi_level_percent": {"As 4p": 82, "Ba 5d": 14, "the rest": 4}, "states_at_the_fermi_level_per_eV_per_atom_of_its_element": {"Ba 5d": 0.28, "Al 3p": 0.009, "As 4s": 0.008, "As 4p": 1.65}}, "structure": {"origin_choice": 2, "cell": {"a": 9.389, "c": 6.835}, "sites": [["Ba", "8g", 0.25, 0.0188, 0.5635], ["Al", "2a", 0.75, 0.25, 0.75], ["As", "8g", 0.25, 0.5255, 0.0525]], "relaxed_in": "r²SCAN+rVV10", "starting_structure": "a calculated one from the Alexandria database"}, "ground_state": {"method": "r²SCAN+rVV10", "program": "our DFT code", "energy_above_hull_meV_per_atom": 72, "magnetic_order": "none"}, "notes_on_the_results": {"notes": ["Part of Al 3p lies far down, among the s bands, which pull its lower mark down to −11.1 eV, and can pull its centre too, which comes out at −4.71 eV, so neither is given as a value.", "Within 1.5 eV of the Fermi level the density of states, per eV and atom and averaged over about 0.1 eV, is highest (1.43) at −0.25 eV. It stays above half of that from −1.48 to +0.08 eV. Unaveraged, it is under 0.002, as in a gap or a very light band, from about +0.29 to +1.09 eV."]}, "run_times": {"this_property": ["Our DFT code, r²SCAN+rVV10 single point with density of states, 2 runs (18 atoms, 80 k-points, 490-point k-mesh for the density of states): 62 to 79 s each on 16 vCPUs (Intel Xeon).", "Of these, the runs added for the analysis of the shells (methods run: r²SCAN+rVV10) used 21 vCPU-minutes.", "Of these, the runs added for the analysis of the Fermi level (methods run: r²SCAN+rVV10) used 17 vCPU-minutes.", "A calculation may also rest on runs that weren't added for it."]}}